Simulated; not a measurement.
{"formula": "CaZnGe", "space_group": "P6_3/mmc", "property": "electric field gradients and quadrupole couplings", "method": {"name": "r²SCAN", "program": "dft", "known_error": "In our tests on 74 crystals, 83 quadrupole couplings of various elements lay typically 10% from the measured ones, and within 25% four times in five, though small ones can be far off."}, "notes": ["The gradients are for atoms at rest. Vzz is the tensor's principal value of largest size. A coupling is the size of eQVzz/h, for the isotope's tabulated quadrupole moment Q (Stone, IAEA, INDC(NDS)-0833, 2021)."], "caution": "Some of these results are doubtful; see the notes after them.", "values": {"sites": {"Ca": {"Vzz_1e21_V_per_m2": -0.02}, "Zn": {"Vzz_1e21_V_per_m2": 11.1, "asymmetry": 0.0, "Vzz_axis": "along c", "isotope": "67Zn", "quadrupole_coupling_size_MHz": 32.7, "highest_NQR_line_MHz": 9.82}, "Ge": {"Vzz_1e21_V_per_m2": -0.95, "asymmetry": 0.0, "isotope": "73Ge", "quadrupole_coupling_size_MHz": 4.49, "highest_NQR_line_MHz": 0.749}}}, "structure": {"cell": {"a": 4.256, "c": 8.266}, "sites": [["Ca", "2a", 0, 0, 0], ["Zn", "2c", "1/3", "2/3", 0.25], ["Ge", "2d", "1/3", "2/3", 0.75]], "relaxed_in": "r²SCAN", "starting_structure": "a calculated one from the Materials Project"}, "ground_state": {"method": "r²SCAN", "program": "dft", "energy_above_hull_meV_per_atom": 0, "magnetic_order": "none"}, "notes_on_the_results": {"notes": ["At Ca and Ge, a coarser mesh of k-points may change the gradient by up to a quarter, or by 0.04 × 10²¹ V/m² where it is small.", "At Ca the asymmetry comes out as 0.00, and 43Ca's coupling and highest NQR line as 0.023 and 0.005 MHz. Only Vzz is given as a value, and it shows only that the gradient is near zero, since in a metal so small a one may be mostly the k-mesh's noise.", "The remaining notes are on the crystal's structure and ground state.", "Learned potentials relaxed some other structures of this formula and put them higher, and DFT didn't calculate them, so one may still be lower."]}, "run_times": {"this_property": ["r²SCAN single point with electric field gradients, 2 runs (6 atoms): 12 s (1,800 k-points) and 19 s (3,610 k-points) on 4 vCPUs (AMD EPYC)."]}}